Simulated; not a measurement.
{"formula": "NbSeS", "space_group": "P-3m1", "property": "Bader charges", "method": {"name": "r²SCAN+rVV10, with Bader's analysis of the density", "program": "our DFT code", "known_error": "In our tests on over 100 crystals, our DFT code's and VASP's mean charges of an element differed by 0.01 e in the median, and by about 0.3 e at most, in perchlorates, where our DFT code's match a calculation with all the electrons."}, "notes": ["A Bader charge is not an oxidation state: in a salt it's usually smaller, and in an alloy it also counts how the atoms share the space.", "Our own script averages the atoms' charges, and gives any maximum of the density on a bond between two like atoms of a non-metal or metalloid to those atoms.", "Electrons between the atoms, as in an electride, count as an atom's unless the density has a maximum there.", "The remaining notes are on the crystal's structure and ground state.", "r²SCAN+rVV10 can give a metal moments that are too large, or that the real one lacks, and can choose the wrong order."], "caution": "The crystal's structure or ground state is in some doubt; see the notes after the results.", "values": {"mean_charges_e": {"Nb": 1.63, "Se": -0.74, "S": -0.89}, "mean_basin_volumes_Å3": {"Nb": 13.3, "Se": 26.3, "S": 23.4}}, "structure": {"cell": {"a": 3.409, "c": 12.511}, "sites": [["Nb", "2c", 0, 0, 0.2354], ["Se", "2d", "1/3", "2/3", 0.3727], ["S", "2d", "1/3", "2/3", 0.1153]], "relaxed_in": "r²SCAN+rVV10", "starting_structure": "a calculated one from the Materials Project"}, "ground_state": {"method": "r²SCAN+rVV10", "program": "our DFT code", "energy_above_hull_meV_per_atom": 11, "magnetic_order": "ferromagnetic", "kind_of_order_is_decided_in_this_method": false}, "notes_on_the_results": {"notes": ["The remaining notes are on the crystal's structure and ground state.", "The magnetic order is undecided, since the lowest states are too close to rank with confidence."]}, "run_times": {"this_property": ["Our DFT code, r²SCAN+rVV10 single point with Bader charges (6 atoms, 1,024 k-points, spin-polarised): 36 s on 16 vCPUs (Intel Xeon)."]}}